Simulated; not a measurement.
{"title": "Infrared bands before and after a step. GeH₄(g) → GeH₃* + H*, at the two atoms of one dimer (bare Si and bare Sn) on Si(001)-2×1", "sort": "dissociative adsorption", "process": "epitaxy on Si from the vapour, or its doping, pretreatment or contamination", "equation": "GeH₄(g) → GeH₃* + H*", "surface": "Si(001)-2×1: rows of dimers, eight to a cell. It is clean. The site is the two atoms of one dimer (Si and Sn), which are bare. In the equation, * marks a group on the surface.", "molecules": ["germane"], "series": [{"series": "dissociative adsorption, as the site's atoms change (reaction: GeH₄(g) → GeH₃* + H*; crystal: Si; face: (001)-2×1; cover of the other sites: none; site: the two atoms of one dimer)", "what_changes": "the site's atoms", "here": "at the two atoms of one dimer (bare Si and bare Sn)"}, {"series": "dissociative adsorption, as the reaction changes (crystal: Si; face: (001)-2×1; cover of the other sites: none; at the two atoms of one dimer (bare Si and bare Sn))", "what_changes": "the reaction", "here": "GeH₄(g) → GeH₃* + H*"}], "method": {"structures": "The slab has 7 atomic layers, and was built at the bulk's r²SCAN+rVV10 lattice constants. Its lowest two layers are held, as is the underside's ending of H. The top's reconstruction and cover were chosen, and weren't tested against others. A learned potential (or in a few steps a rule) proposed the step's product, and r²SCAN+rVV10 in our DFT code relaxed it and the surface before the step. Lower forms may exist. The periodic cell is 15.37 by 15.37 Å at 90°, with about 10 Å of vacuum along z. For this record each method relaxed all but the 64 held atoms again, in that same cell, by our quasi-Newton optimiser on VASP's forces, to 0.015 eV/Å unless a doubt says otherwise.", "dft": "Plane-wave PAW DFT in VASP 6.6.1, with a cutoff of 520 eV, the single k-point (0.25, 0.25), Gaussian smearing of 0.02 eV, a dipole correction, and no spin unless a note says so. A value is r²SCAN+rVV10's unless it names another method.", "vibrations": "Each method's force constants are from central differences of its forces, at ±0.03 Å, or ±0.015 Å for an H on C, N, O, F or another H. Only the atoms whose positions are listed move: the added and the reacting groups, some other groups whose bond to H the step stretches, shortens or turns, and some of the atoms that hold them. The others are held in place, and atoms that a translation of the slab relates share their constants.", "bands": "A band gathers nearby modes with one assignment, and gives their summed intensity and their mean wavenumber, weighted by the intensities of r²SCAN+rVV10's modes. Another method's modes, and those with every moving H replaced by D, are matched by overlap, and left out where that is poor. Modes under 300 cm⁻¹ aren't given, nor the slab's own, nor most that are dark because like groups move out of phase. A band's coupling is the kinetic energy that the held neighbours would have as free masses, as a share of its own. It's stated from 4%, where the band is less sure, and the band is left out from 8%, or from 30% for a ligand's own motion. Some that are given still lie among the slab's own phonons, and would mix with them.", "assignments": "Our code makes the assignments, by each bond's share of the potential energy and the bends' kinetic energies. Shares are rough for bends, and for bonds in a ring or a bridge, so a name with a share under half is unsure too. “On” lists a group's bonded neighbours, and a dash says nothing of a bond's order. Symmetric and antisymmetric compare a bridge's bonds to like atoms, and otherwise the like bonds of the atom that is named first. A force constant is the Cartesian one between the bond's two atoms, along the bond, and not a valence one.", "intensities": "An intensity is the usual double-harmonic one, per mole of cells, for only the named directions of the field. The normal one is from the slope of the whole cell's dipole, so it includes the slab's screening, and is that for a field in the vacuum. That slope is found from the forces in fields of ±0.1 V/Å. The in-plane one sums both directions, from PBEsol's Born charges by perturbation theory, with no dipole correction. These are rough on so few k-points, and what their sum misses zero by is taken off the slab's own heavy atoms. ", "anharmonicity": "“With anharmonicity” is an estimate for stretches of H, which takes each bond as a Morse oscillator whose exponent is from DFT's forces at ±0.06 Å, with one exponent for all of a carbon's H. It's rough for hydrogen-bonded groups."}, "known_errors": ["Against 31 measured bands of groups on semiconductors, r²SCAN+rVV10's wavenumbers (with anharmonicity for stretches of H, and otherwise harmonic) are a median 0.6% off, or 12 cm⁻¹, with 12 too high. 30 are within 6%, and the worst is 7% off. Of 23 differences of 20 cm⁻¹ or more between like bands, 23 have the right sign, and their median error is 30%. That passed our marks, which were a median of 2.5%, nine in ten within 6%, four signs in five, and differences to 50%.", "Intensities weren't checked on surfaces. In 21 measured bands of 8 small gases, r²SCAN+rVV10's are a median 18% off, and lie between 0.7 and 1.6 times the measured ones, which are themselves unsure by 10 to 20%.", "On 10 structures, letting one more shell of atoms move moved the bands above 1200 cm⁻¹ by a median of under 0.1% (at most 0.9%), and moved or split the lower ones by a median 0.7% (at most 7.4%). The former's intensities of over 10 km/mol changed by a median of under 1% (at most 87%).", "On 10 structures, a cutoff of 800 eV with finer grids (or on a metal a finer k-mesh and semicore shells) moved the bands above 1200 cm⁻¹ by a median 0.4% (at most 0.9%), and moved or split the lower ones by a median 0.2% (at most 2.1%). The former's intensities of over 10 km/mol changed by a median 3% (at most 25%).", "Wavenumbers are unscaled, and are for this one structure at rest, with its periodic images moving in phase. Overtones, Fermi resonances, line widths, temperature, other conformers and sites, and coupling to groups that are held are all left out."], "after_the_step": {"moving_atoms": "SnGeSiH₄", "modes_given": "12 of 21", "bands": [{"assignment": "antisymmetric Ge–H stretch of GeH₃ on Si", "at": "Ge145", "modes": 1, "harmonic_per_cm": {"r²SCAN+rVV10": 2148, "rev-vdW-DF2": 2070, "PBEsol": 2088}, "with_anharmonicity_per_cm": 2071, "harmonic_with_D_per_cm": 1532, "normal_intensity_km_per_mol": {"r²SCAN+rVV10": 0.1, "rev-vdW-DF2": 0.0, "PBEsol": 0.0}, "in_plane_intensity_km_per_mol": {"PBEsol": 190}, "bond_Å": {"r²SCAN+rVV10": 1.528, "rev-vdW-DF2": 1.541, "PBEsol": 1.536}, "force_constant_eV_per_Å2": 15.8}, {"assignment": "Ge–H stretch of GeH₃ on Si", "at": "Ge145", "modes": 1, "harmonic_per_cm": {"r²SCAN+rVV10": 2138, "rev-vdW-DF2": 2058, "PBEsol": 2074}, "with_anharmonicity_per_cm": 2061, "harmonic_with_D_per_cm": 1522, "normal_intensity_km_per_mol": {"r²SCAN+rVV10": 32, "rev-vdW-DF2": 31, "PBEsol": 31}, "in_plane_intensity_km_per_mol": {"PBEsol": 26}, "bond_Å": {"r²SCAN+rVV10": 1.529, "rev-vdW-DF2": 1.541, "PBEsol": 1.537}, "force_constant_eV_per_Å2": 15.7}, {"assignment": "Ge–H stretch of GeH₃ on Si", "at": "Ge145", "modes": 1, "harmonic_per_cm": {"r²SCAN+rVV10": 2100, "rev-vdW-DF2": 2013, "PBEsol": 2005}, "with_anharmonicity_per_cm": 2016, "harmonic_with_D_per_cm": 1491, "normal_intensity_km_per_mol": {"r²SCAN+rVV10": 7.4, "rev-vdW-DF2": 8.1, "PBEsol": 4.6}, "in_plane_intensity_km_per_mol": {"PBEsol": 96}, "bond_Å": {"r²SCAN+rVV10": 1.531, "rev-vdW-DF2": 1.545, "PBEsol": 1.543}, "force_constant_eV_per_Å2": 15.4}, {"assignment": "Sn–H stretch of SnH on three Si", "at": "Sn12", "modes": 1, "harmonic_per_cm": {"r²SCAN+rVV10": 1869, "rev-vdW-DF2": 1784, "PBEsol": 1821}, "with_anharmonicity_per_cm": 1802, "harmonic_with_D_per_cm": 1327, "normal_intensity_km_per_mol": {"r²SCAN+rVV10": 33, "rev-vdW-DF2": 32, "PBEsol": 28}, "in_plane_intensity_km_per_mol": {"PBEsol": 80}, "bond_Å": {"r²SCAN+rVV10": 1.715, "rev-vdW-DF2": 1.731, "PBEsol": 1.721}, "force_constant_eV_per_Å2": 12.4}, {"assignment": "antisymmetric deformation of GeH₃ on Si", "at": "Ge145", "modes": 2, "harmonic_per_cm": {"r²SCAN+rVV10": 875, "rev-vdW-DF2": 844, "PBEsol": 838}, "range_per_cm": [873, 878], "harmonic_with_D_per_cm": 622, "normal_intensity_km_per_mol": {"r²SCAN+rVV10": 2.4, "rev-vdW-DF2": 2.4, "PBEsol": 1.9}, "in_plane_intensity_km_per_mol": {"PBEsol": 200}}, {"assignment": "umbrella of GeH₃ on Si", "at": "Ge145", "modes": 1, "harmonic_per_cm": {"r²SCAN+rVV10": 762, "rev-vdW-DF2": 736, "PBEsol": 724}, "harmonic_with_D_per_cm": 547, "normal_intensity_km_per_mol": {"r²SCAN+rVV10": 72, "rev-vdW-DF2": 70, "PBEsol": 61}, "in_plane_intensity_km_per_mol": {"PBEsol": 260}}, {"assignment": "rock of GeH₃ on Si", "at": "Ge145", "share_percent": 78, "mixed_with": "motion of the slab's own bonds (20%)", "modes": 2, "harmonic_per_cm": {"r²SCAN+rVV10": 472, "rev-vdW-DF2": 455, "PBEsol": 453}, "range_per_cm": [469, 473], "normal_intensity_km_per_mol": {"r²SCAN+rVV10": 1.9, "rev-vdW-DF2": 1.6, "PBEsol": 1.7}, "in_plane_intensity_km_per_mol": {"PBEsol": 11}}, {"assignment": "bend of SnH on three Si", "at": "Sn12", "modes": 2, "harmonic_per_cm": {"r²SCAN+rVV10": 459, "rev-vdW-DF2": 433, "PBEsol": 443}, "range_per_cm": [454, 461], "harmonic_with_D_per_cm": 325, "normal_intensity_km_per_mol": {"r²SCAN+rVV10": 0.6, "rev-vdW-DF2": 0.6, "PBEsol": 0.5}, "in_plane_intensity_km_per_mol": {"PBEsol": 820}}, {"assignment": "Si–Ge stretch of GeH₃ on Si", "at": "Ge145", "share_percent": 58, "mixed_with": "motion of the slab's own bonds (38%)", "coupling_percent": 5, "modes": 1, "harmonic_per_cm": {"r²SCAN+rVV10": 407, "rev-vdW-DF2": 390, "PBEsol": 395}, "harmonic_with_D_per_cm": 418, "normal_intensity_km_per_mol": {"r²SCAN+rVV10": 0.4, "rev-vdW-DF2": 0.6, "PBEsol": 0.3}, "in_plane_intensity_km_per_mol": {"PBEsol": 16}, "bond_Å": {"r²SCAN+rVV10": 2.373, "rev-vdW-DF2": 2.391, "PBEsol": 2.376}, "force_constant_eV_per_Å2": 8.5}], "agreement": "rev-vdW-DF2's wavenumbers lie a mean 4.1% below r²SCAN+rVV10's, and it agrees on the order of 5 of 5 pairs of bands 20 to 200 cm⁻¹ apart. PBEsol's wavenumbers lie a mean 3.6% below r²SCAN+rVV10's, and it agrees on the order of 5 of 5 pairs of bands 20 to 200 cm⁻¹ apart.", "positions_Å": "Si11 8.13 7.69 13.78; Sn12 10.74 7.69 14.00; Ge145 7.13 7.68 15.93; H146 11.44 7.69 15.56; H147 7.56 6.44 16.71; H148 7.55 8.93 16.71; H149 5.60 7.68 15.79"}, "difference_spectrum": {"about": "r²SCAN+rVV10's harmonic spectrum of the moving groups alone, after the step less before, for a field along the normal, with Gaussian lines 20 cm⁻¹ wide at half height. These are its largest peaks above 950 cm⁻¹ that come from the bands given, each as the km/mol of one line of the same height. A band that only shifts makes a loss beside a gain, though one of the two can be too low or too weak to be listed. Gases aren't included. Nor are any groups that were held, whose intensities can change by as much or more, as an adsorbate screens or turns them.", "peaks": [{"per_cm": 2138, "gain": 32, "mostly": "Ge–H stretch of GeH₃ on Si"}, {"per_cm": 2100, "gain": 7.3, "mostly": "Ge–H stretch of GeH₃ on Si"}, {"per_cm": 1869, "gain": 33, "mostly": "Sn–H stretch of SnH on three Si"}]}, "notes": ["No bands were calculated before the step, where the reacting site has only bare atoms."], "run_times": ["r²SCAN+rVV10 relaxation in VASP, after a rough warm-up in PBEsol (149 atoms): 1,072 s on 32 vCPUs (AMD EPYC).", "r²SCAN+rVV10 force constants and dipole derivatives by finite differences in VASP, after a rough warm-up in PBEsol, 2 runs (149 atoms): 11,389 to 17,014 s each on 32 vCPUs (AMD EPYC).", "r²SCAN+rVV10 forces in two fields along the normal in VASP, after a rough warm-up in PBEsol (149 atoms): 1,568 s on 32 vCPUs (AMD EPYC).", "rev-vdW-DF2 relaxation in VASP, after a rough warm-up in PBEsol (149 atoms): 1,614 s on 16 vCPUs (AMD EPYC).", "rev-vdW-DF2 force constants and dipole derivatives by finite differences in VASP, after a rough warm-up in PBEsol (149 atoms): 13,639 s on 16 vCPUs (AMD EPYC).", "rev-vdW-DF2 forces in two fields along the normal in VASP, after a rough warm-up in PBEsol (149 atoms): 1,471 s on 16 vCPUs (AMD EPYC).", "PBEsol relaxation in VASP, after a rough warm-up in PBEsol (149 atoms): 1,294 s on 16 vCPUs (AMD EPYC).", "PBEsol force constants and dipole derivatives by finite differences in VASP, after a rough warm-up in PBEsol (149 atoms): 12,880 s on 16 vCPUs (AMD EPYC).", "PBEsol Born charges by perturbation theory in VASP, after a rough warm-up in PBEsol (149 atoms): 3,000 s on 16 vCPUs (Intel Xeon).", "PBEsol forces in two fields along the normal in VASP, after a rough warm-up in PBEsol (149 atoms): 835 s on 16 vCPUs (AMD EPYC)."]}